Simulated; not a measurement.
{"formula": "Sr8Ag2Au", "space_group": "C2/m", "property": "Bader charges", "method": {"name": "r²SCAN, with Bader's analysis of the density", "program": "our DFT code", "known_error": "In our tests on over 100 crystals, our DFT code's and VASP's mean charges of an element differed by 0.01 e in the median, and by about 0.3 e at most, in perchlorates, where our DFT code's match a calculation with all the electrons."}, "notes": ["Sites are numbered by element in the order of the structure's list, and are given only where an element's atoms differ by 0.05 e or more.", "A Bader charge is not an oxidation state: in a salt it's usually smaller, and in an alloy it also counts how the atoms share the space.", "Our own script averages the atoms' charges, and gives any maximum of the density on a bond between two like atoms of a non-metal or metalloid to those atoms.", "Electrons between the atoms, as in an electride, count as an atom's unless the density has a maximum there.", "The values leave out spin–orbit coupling."], "structure": {"cell": {"a": 13.777, "b": 9.902, "c": 7.569, "beta": 107.9}, "sites": [["Sr", "4i", 0.1327, 0, 0.7417], ["Sr", "4i", 0.4205, 0, 0.2239], ["Sr", "8j", 0.1471, 0.2073, 0.2472], ["Ag", "4i", 0.3162, 0, 0.5538], ["Au", "2a", 0, 0, 0]], "relaxed_in": "r²SCAN", "starting_structure": "a calculated one from the Alexandria database"}, "values": {"mean_charges_e": {"Sr": 0.94, "Ag": -2.39, "Au": -2.75}, "charges_of_unlike_sites_e": {"Sr1": 0.84, "Sr2": 0.83, "Sr3": 1.05}, "mean_basin_volumes_Å3": {"Sr": 35.9, "Ag": 67.2, "Au": 70.1}}, "ground_state": {"method": "r²SCAN", "program": "our DFT code", "energy_above_hull_meV_per_atom": 37, "magnetic_order": "none"}, "run_times": {"this_property": ["Our DFT code, r²SCAN single point with Bader charges (11 atoms, 175 k-points): 19 s on 16 vCPUs (AMD EPYC)."]}}